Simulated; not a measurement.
{"formula": "In5GaSn", "space_group": "Imma", "property": "Mössbauer parameters", "of": {"nucleus": "119Sn"}, "method": {"name": "r²SCAN", "program": "dft", "known_error": "In our tests its isomer shifts missed 27 measured ones by 0.12 mm/s on average, and its splittings were typically a quarter off, and too large for tin(II)."}, "notes": ["The parameters are for atoms at rest. Velocities are for the γ ray of 23.87 keV. The splitting has the sign of eQVzz, for the excited level's tabulated quadrupole moment Q of −132 mb (Stone, IAEA, INDC(NDS)-0833, 2021).", "The isomer shift is against CaSnO₃ or SnO₂, from the density at the nucleus by a straight line that is fitted to the measured shifts of 27 sites. How well it ranks similar crystals hasn't been tested.", "Spin–orbit coupling is left out, which can move the gradients at and beside In and Sn. In our tests it moved some heavy elements' by next to nothing, and Bi's in Bi₂Se₃ by over half.", "The remaining notes are on the crystal's structure and ground state.", "r²SCAN puts grey tin, the reference for Sn, about 0.1 eV per atom too far below white tin, the metal (against the real difference in Mehl et al., arXiv:2010.07168). So a metal's formation energy can be about 0.1 eV too high for each Sn atom, as our fit to measured intermetallics also finds, with a wide scatter. That changes its energy above the hull only where elemental Sn is a competing phase."], "structure": {"cell": {"a": 5.319, "b": 10.635, "c": 12.843}, "sites": [["In", "4e", 0, 0.25, 0.0404], ["In", "8h", 0, 0.0732, 0.8334], ["In", "8h", 0, 0.0707, 0.3983], ["Ga", "4c", 0.25, 0.25, 0.25], ["Sn", "4e", 0, 0.25, 0.6179]], "relaxed_in": "r²SCAN", "starting_structure": "a calculated one from the Alexandria database"}, "values": {"sites": {"Sn": {"isomer_shift_mm_per_s": 2.86, "quadrupole_splitting_mm_per_s": -0.27, "Vzz_1e21_V_per_m2": 3.24, "asymmetry": 0.07, "Vzz_axis": "along b (towards a neighbouring In)"}}}, "ground_state": {"method": "r²SCAN", "program": "dft", "energy_above_hull_meV_per_atom": 80, "magnetic_order": "none"}, "notes_on_the_results": {"notes": ["At Sn, a coarser mesh of k-points changes the quadrupole splitting by 0.03 mm/s.", "By Löwdin's projections, Sn's valence shell holds 1.58 s and 2.25 p electrons, of which the p orbital along the axis of Vzz holds 0.71 electrons, and the two across it 0.77 each on average. These counts move charge from anions to cations, so they compare only between sites with like neighbours, and to about 0.03 electron. In our tests an imbalance of under 0.2 electron followed the gradient poorly. In a few test crystals an s electron was worth about +3.6 mm/s of shift, and a p electron −0.4."]}, "run_times": {"this_property": ["r²SCAN single point with electric field gradients, 2 runs (14 atoms): 10 s (288 k-points) and 26 s (576 k-points) on 16 vCPUs (AMD EPYC).", "r²SCAN single point (14 atoms, 288 k-points): 17 s on 16 vCPUs (AMD EPYC).", "Together these used 14 vCPU-minutes."]}}